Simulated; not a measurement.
{"formula": "AuBrF2", "space_group": "Pnna", "property": "orbital make-up of the electronic states", "method": {"name": "r²SCAN+rVV10, with Löwdin's projections of the states", "program": "our DFT code", "known_error": "In our tests on 61 crystals, our DFT code and VASP agreed within 0.05 eV on a centre and 1 point on a share nine times in ten, but another choice of orbitals often changes a share by 10 to 60% of itself, and typically moves a centre by 0.1 eV, or by 0.3 for an early metal's d and 0.7 for a metal's p."}, "notes": ["Our DFT code projects the states on free atoms' orbitals, made orthogonal by Löwdin's method, and our own script averages over energy, so counts and shares are approximate.", "A shell's centre is the mean energy of the middle 80% of its filled states, over all its element's atoms, and its marks are the means around their 10% and 90% points. Its count includes its share of the bonds, so a formally empty shell has one too.", "What a shell has below the lowest energy that is counted, as in the 2s bands of N, O and F, is left out, so its count can be short.", "Energies are from the valence-band top, and states are counted down to −12 eV. A shell may have gaps between its marks, so its centre is a mean and needn't be a level. Weight in a distant band can pull a mark far out, and the centre too.", "The shares of the highest filled and the lowest empty state are means over any states that are degenerate with them. Those within 0.3 eV can differ, since a flatter band nearby can outweigh that state.", "The rest of the states lies in shells that aren't named, such as most elements' outer s, or in no orbital, as between the atoms. Most metals' empty p shells aren't projected on, so their neighbours' counts and shares take in part of that weight.", "These states are calculated without spin–orbit coupling, which would split Au 5d and Br 4p.", "The remaining notes are on the crystal's structure and ground state.", "In our tests on compounds of Rh, Ir, Pd, Pt or Au with oxygen or a halogen, the gap in r²SCAN+rVV10 was typically 30 to 50% narrower than HSE06's, which may itself be too wide."], "values": {"filled_shells": {"Au 5d": {"electrons_per_atom": 8.9, "centre_eV": -3.35, "lower_mark_eV": -5.8, "upper_mark_eV": -0.8}, "Br 4p": {"electrons_per_atom": 5.0, "centre_eV": -2.55, "lower_mark_eV": -5.8, "upper_mark_eV": -0.4}, "F 2p": {"electrons_per_atom": 5.6, "centre_eV": -2.47, "lower_mark_eV": -5.3, "upper_mark_eV": -0.9}}, "shares_within_0.3_eV_of_the_valence_band_top_percent": {"Br 4p": 51, "Au 5d": 26, "F 2p": 21, "the rest": 1}, "shares_within_0.3_eV_of_the_conduction_band_bottom_percent": {"Au 5d": 39, "Br 4p": 31, "F 2p": 26, "the rest": 4}, "shares_of_the_highest_filled_state_percent": {"Br 4p": 50, "Au 5d": 27, "F 2p": 21, "the rest": 2}, "shares_of_the_lowest_empty_state_percent": {"Au 5d": 42, "Br 4p": 29, "F 2p": 24, "the rest": 5}}, "structure": {"cell": {"a": 7.338, "b": 4.211, "c": 9.644}, "sites": [["Au", "4c", 0.25, 0, 0.0813], ["Br", "4d", 0.054, 0.25, 0.25], ["F", "8e", 0.1162, 0.2198, 0.9355]], "relaxed_in": "r²SCAN+rVV10", "starting_structure": "a calculated one from the Open Quantum Materials Database"}, "ground_state": {"method": "r²SCAN+rVV10", "program": "our DFT code", "energy_above_hull_meV_per_atom": 0, "magnetic_order": "none"}, "run_times": {"this_property": ["Our DFT code, r²SCAN+rVV10 single point with density of states (16 atoms, 72 k-points, 624-point k-mesh for the density of states): 32 s on 16 vCPUs (Intel Xeon)."]}}